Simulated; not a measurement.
{"material": "amorphous SiO₂/largely crystalline HfO₂ with an oxide layer of 75% Ca and 25% Mg", "family": "dipole layers between amorphous silica and largely crystalline hafnia", "design": {"dopant": "Ca", "codopant": "Mg", "share": 25}, "added_cations_1e14_per_cm2": {"Ca": 5.44, "Mg": 1.81}, "method": "Learned potentials made this structure. NEP89 quenched the two films, and PET-MAD relaxed them, and then, with every mass set to 25 u, melted the middle of the stack at 5000 K, held it at 3200 K for 4.5 ps, cooled it to 1400 K in 9 ps and then to 100 K, and relaxed it. r²SCAN at 500 eV (PAW, Γ point, dipole correction) then relaxed it for up to 12 steps, towards 0.12 eV/Å. Atoms tagged 0 stayed where the potentials put them, and those tagged 2 moved as one body. The undoped stacks' and crystalline oxides' values were calculated beforehand in the DFT code, with the same PAW files. A threshold shift is the vacuum step of a blank, which is the same stack with a layer of HfO₂, less this stack's.", "check_against_measurements": "This method missed its check: for six elements, differences between mean shifts were 0.32 V off, where 0.25 was allowed and predicting no change gives 0.44. That supports a large change's direction, and not its size. The other quantities are unchecked. No measured shift was compared for Ca.", "limits": "There is no silicon channel, gate metal or fixed charge, and the layer was put at the interface by hand. The potentials have no explicit long-range electrostatics. PET-MAD's energies favour large dipoles more than r²SCAN's do, so it probably exaggerates differences between layers. The slab's free faces can set its gap. The melt's height is fixed by an assumed volume for each oxide, which the added thickness mostly repeats.", "note": "This is one small glass. Its step scatters from glass to glass by 0.6 to 1.2 V, depending on the layer, so only the mean of many is a prediction. A state's shares are as the DFT code divides it among the atoms, and another division would give other shares.", "zero_of_the_shifts": "The blank only adds HfO₂ to HfO₂, which should shift nothing, yet its vacuum step lies 0.26 ± 0.05 V from that of the stack with no layer, for an unknown cause. So the zero of these shifts is unsure by about that much, and those from the blank were mostly more negative than the measured ones.", "threshold_shift_of_all_cells_V": {"mean": -0.756, "standard_error": 0.079, "cells": 127, "mean_from_the_stack_with_no_layer": -0.495}, "r2SCAN": {"vacuum_step_hafnia_less_silica_eV": -0.826, "slab_gap_eV": 4.08, "highest_filled_state_shares": {"O": 0.95, "Si": 0.0, "Hf": 0.05, "Mg": 0.0, "Ca": 0.0}, "lowest_empty_state_shares": {"O": 0.4, "Si": 0.0, "Hf": 0.58, "Mg": 0.0, "Ca": 0.01}, "threshold_shift_V": -0.818, "largest_force_left_eV_per_angstrom": 0.096, "dopants": {"Ca": {"effective_coordination_number": 5.04, "oxygen_bond_angstrom": 2.39, "share_of_its_oxygens_on_Si": 0.47, "share_of_its_oxygens_on_Hf": 0.63}, "Mg": {"effective_coordination_number": 3.98, "oxygen_bond_angstrom": 1.999, "share_of_its_oxygens_on_Si": 0.62, "share_of_its_oxygens_on_Hf": 0.5}}, "Si_O_Si_bridges": 42, "oxygens_on_one_Si": 12, "O_O_bonds": 0}, "structure_from_the_learned_potentials": {"cell_angstrom": [10.5, 10.5, 28.0], "elements": "O Si Si O O Si Si O O Si O O Si O O O O O Si O O O O O O O O O Si O O Si O O O Si Si O O O Si O O O Si O O Si O O Si Si Si O Si O O O O Si O O Si Si Si O Si Si O O O O O O Hf O Hf Hf O O O O Hf Hf O Hf O O O O O O Hf Hf O O Hf Hf O O Hf O O Hf Hf O O O O Hf Hf O O Hf O O Hf O O O O O Hf O O Hf O Hf O Hf O O O O Hf O O O Hf O O O O Hf O O Mg Ca O O Ca O O O Ca Mg O Ca Ca Ca", "tags": "0111010000010110100011110101010100000000111101111010001110010101110110011122112221212211122212112211221222211112112111221212121112222212112211211111111111111111", "positions_angstrom": [[0.079, 10.281, 7.64], [7.324, 5.131, 15.186], [7.131, 5.826, 10.74], [0.801, 3.704, 9.758], [1.404, 2.57, 7.436], [6.376, 3.299, 8.986], [5.028, 10.358, 7.004], [2.867, 2.865, 5.326], [10.083, 4.404, 7.66], [9.795, 4.608, 6.048], [2.537, 8.238, 8.408], [7.142, 2.185, 9.965], [1.362, 2.436, 5.815], [8.44, 1.45, 12.522], [4.973, 0.635, 11.004], [9.0, 10.304, 5.481], [7.383, 7.116, 9.795], [5.268, 10.115, 8.583], [1.043, 3.939, 8.236], [8.203, 4.44, 5.697], [8.816, 9.079, 9.004], [5.875, 6.251, 11.684], [0.204, 4.454, 13.512], [0.687, 8.7, 10.328], [4.459, 1.349, 6.701], [0.305, 2.324, 11.964], [0.972, 0.906, 5.424], [4.593, 8.494, 10.736], [0.024, 10.211, 6.002], [3.374, 6.539, 11.989], [4.045, 9.175, 6.471], [5.683, 2.06, 10.814], [6.815, 3.069, 7.48], [0.403, 8.743, 5.481], [2.076, 5.134, 7.841], [9.358, 0.05, 8.692], [3.682, 5.298, 8.063], [0.218, 3.483, 5.288], [10.279, 6.094, 5.598], [7.656, 1.917, 5.361], [4.753, 7.431, 11.98], [0.008, 10.167, 12.367], [8.402, 5.315, 11.578], [5.88, 2.899, 12.143], [0.621, 7.326, 6.221], [3.805, 5.378, 9.691], [6.08, 8.587, 16.52], [5.375, 9.796, 10.18], [6.91, 9.595, 10.63], [2.228, 7.192, 6.011], [9.817, 1.016, 11.798], [4.264, 2.882, 6.172], [7.805, 0.562, 6.226], [8.265, 0.832, 7.771], [1.235, 3.452, 12.755], [4.922, 2.888, 9.614], [6.886, 4.719, 9.546], [6.435, 10.212, 6.222], [4.238, 3.925, 7.429], [0.013, 8.611, 11.849], [4.31, 6.599, 7.31], [1.43, 6.384, 10.095], [3.308, 7.849, 7.02], [2.642, 5.614, 10.833], [1.172, 7.692, 9.132], [9.645, 0.873, 10.108], [7.058, 3.302, 5.909], [8.02, 8.501, 10.258], [4.983, 8.091, 13.414], [5.545, 3.432, 5.292], [0.199, 7.421, 7.806], [5.85, 5.531, 14.711], [9.764, 7.095, 19.035], [4.81, 5.571, 17.445], [4.291, 3.707, 21.186], [0.409, 3.71, 22.661], [6.427, 8.766, 18.524], [3.304, 9.11, 17.791], [5.706, 5.462, 20.704], [3.177, 5.457, 20.898], [2.851, 0.206, 22.709], [3.429, 8.185, 15.928], [6.955, 1.956, 22.287], [0.861, 5.803, 18.667], [8.428, 5.457, 20.899], [6.956, 8.955, 22.287], [4.25, 0.176, 19.103], [1.765, 7.539, 18.266], [8.51, 6.254, 14.868], [8.1, 7.205, 22.711], [5.66, 3.71, 22.659], [5.704, 1.96, 20.701], [8.585, 1.957, 18.439], [1.706, 8.954, 22.288], [8.412, 8.844, 17.833], [10.412, 5.59, 16.918], [1.706, 5.456, 22.289], [4.292, 7.207, 21.188], [6.55, 0.279, 14.595], [10.257, 8.278, 16.44], [1.705, 1.956, 22.287], [0.41, 0.21, 22.66], [7.161, 6.872, 18.662], [9.543, 3.707, 21.187], [9.542, 7.208, 21.187], [0.409, 7.211, 22.663], [0.455, 1.961, 20.703], [1.96, 2.622, 16.448], [9.713, 0.324, 19.088], [8.765, 6.883, 17.098], [6.238, 5.045, 18.618], [3.178, 8.956, 20.899], [1.991, 4.213, 18.574], [6.81, 2.101, 13.781], [8.101, 0.206, 22.709], [9.715, 3.498, 19.043], [3.378, 1.677, 15.227], [4.539, 3.659, 19.122], [2.85, 7.204, 22.711], [3.177, 1.958, 20.898], [6.914, 0.47, 18.216], [8.427, 8.957, 20.899], [4.874, 9.509, 14.927], [2.852, 3.706, 22.712], [3.02, 5.33, 15.517], [9.541, 0.208, 21.186], [4.126, 0.119, 16.548], [5.336, 1.763, 18.459], [3.504, 0.091, 14.061], [4.291, 0.208, 21.186], [5.659, 0.211, 22.66], [0.457, 5.461, 20.704], [8.428, 1.958, 20.897], [5.659, 7.21, 22.662], [0.036, 9.011, 18.381], [0.456, 8.96, 20.703], [4.536, 2.59, 16.844], [1.612, 10.185, 18.011], [6.956, 5.456, 22.288], [5.706, 8.96, 20.704], [4.544, 7.898, 18.835], [6.95, 3.137, 18.494], [8.102, 3.706, 22.711], [3.352, 4.165, 17.151], [7.485, 5.19, 16.836], [4.976, 2.583, 14.434], [9.52, 6.032, 13.096], [1.351, 1.9, 18.631], [2.259, 2.758, 13.772], [2.28, 4.343, 11.794], [4.171, 4.455, 13.517], [9.175, 1.733, 16.605], [0.432, 7.533, 12.962], [7.782, 3.644, 14.651], [1.431, 7.158, 15.271], [4.654, 6.623, 15.849], [8.934, 8.232, 11.56], [9.246, 3.509, 10.351], [10.363, 3.514, 15.699], [8.158, 10.203, 16.082]]}, "structure_after_r2SCAN": {"cell_angstrom": [10.5, 10.5, 28.0], "elements": "O Si Si O O Si Si O O Si O O Si O O O O O Si O O O O O O O O O Si O O Si O O O Si Si O O O Si O O O Si O O Si O O Si Si Si O Si O O O O Si O O Si Si Si O Si Si O O O O O O Hf O Hf Hf O O O O Hf Hf O Hf O O O O O O Hf Hf O O Hf Hf O O Hf O O Hf Hf O O O O Hf Hf O O Hf O O Hf O O O O O Hf O O Hf O Hf O Hf O O O O Hf O O O Hf O O O O Hf O O Mg Ca O O Ca O O O Ca Mg O Ca Ca Ca", "tags": "0111010000010110100011110101010100000000111101111010001110010101110110011122112221212211122212112211221222211112112111221212121112222212112211211111111111111111", "positions_angstrom": [[0.079, 10.281, 7.64], [7.496, 5.029, 14.966], [7.178, 5.778, 10.669], [0.773, 3.708, 9.752], [1.404, 2.57, 7.436], [6.38, 3.259, 8.979], [5.028, 10.358, 7.004], [2.867, 2.865, 5.326], [10.083, 4.404, 7.66], [9.795, 4.608, 6.048], [2.537, 8.238, 8.408], [7.131, 2.097, 9.902], [1.362, 2.436, 5.815], [8.548, 1.452, 12.398], [4.963, 0.589, 10.991], [9.0, 10.304, 5.481], [7.432, 7.087, 9.756], [5.268, 10.115, 8.583], [1.043, 3.939, 8.236], [8.203, 4.44, 5.697], [8.799, 9.083, 8.984], [5.852, 6.118, 11.538], [0.351, 4.375, 13.348], [0.693, 8.706, 10.286], [4.459, 1.349, 6.701], [0.457, 2.219, 11.872], [0.972, 0.906, 5.424], [4.612, 8.422, 10.653], [0.024, 10.211, 6.002], [3.38, 6.538, 11.969], [4.045, 9.175, 6.471], [5.686, 2.0, 10.774], [6.815, 3.069, 7.48], [0.403, 8.743, 5.481], [2.076, 5.134, 7.841], [9.358, 0.05, 8.692], [3.682, 5.298, 8.063], [0.218, 3.483, 5.288], [10.279, 6.094, 5.598], [7.656, 1.917, 5.361], [4.803, 7.344, 11.877], [0.062, 10.112, 12.365], [8.445, 5.275, 11.511], [5.982, 2.854, 12.072], [0.621, 7.326, 6.221], [3.84, 5.405, 9.668], [6.22, 8.457, 16.307], [5.378, 9.756, 10.165], [6.906, 9.547, 10.637], [2.228, 7.192, 6.011], [9.931, 0.964, 11.744], [4.264, 2.882, 6.172], [7.805, 0.562, 6.226], [8.265, 0.832, 7.771], [1.384, 3.372, 12.607], [4.92, 2.873, 9.61], [6.934, 4.67, 9.493], [6.435, 10.212, 6.222], [4.238, 3.925, 7.429], [0.051, 8.572, 11.807], [4.31, 6.599, 7.31], [1.444, 6.38, 10.078], [3.308, 7.849, 7.02], [2.674, 5.625, 10.798], [1.178, 7.685, 9.116], [9.715, 0.846, 10.075], [7.058, 3.302, 5.909], [8.033, 8.48, 10.241], [5.187, 7.958, 13.285], [5.545, 3.432, 5.292], [0.199, 7.421, 7.806], [6.027, 5.387, 14.465], [9.964, 6.943, 18.768], [5.018, 5.401, 17.152], [4.513, 3.551, 20.908], [0.631, 3.553, 22.382], [6.615, 8.635, 18.296], [3.488, 8.91, 17.559], [5.928, 5.306, 20.425], [3.399, 5.3, 20.62], [3.073, 0.049, 22.431], [3.588, 8.027, 15.684], [7.177, 1.8, 22.008], [1.043, 5.637, 18.386], [8.65, 5.301, 20.62], [7.178, 8.799, 22.009], [4.523, -0.034, 18.826], [1.955, 7.362, 17.974], [8.636, 6.191, 14.657], [8.322, 7.049, 22.432], [5.882, 3.554, 22.38], [5.926, 1.803, 20.423], [8.776, 1.8, 18.162], [1.928, 8.798, 22.01], [8.593, 8.709, 17.599], [10.599, 5.462, 16.632], [1.927, 5.299, 22.011], [4.514, 7.051, 20.91], [6.73, 0.167, 14.423], [10.414, 8.161, 16.178], [1.927, 1.8, 22.008], [0.632, 0.053, 22.382], [7.351, 6.743, 18.416], [9.765, 3.55, 20.908], [9.764, 7.052, 20.909], [0.631, 7.055, 22.384], [0.677, 1.804, 20.425], [2.08, 2.478, 16.208], [9.925, 0.183, 18.807], [8.945, 6.762, 16.86], [6.428, 4.915, 18.35], [3.4, 8.8, 20.62], [2.194, 4.073, 18.331], [6.935, 2.014, 13.692], [8.323, 0.049, 22.431], [9.933, 3.342, 18.737], [3.499, 1.517, 15.009], [4.755, 3.531, 18.856], [3.072, 7.047, 22.433], [3.399, 1.802, 20.619], [7.13, 0.337, 17.963], [8.649, 8.801, 20.62], [5.044, 9.405, 14.734], [3.073, 3.55, 22.434], [3.199, 5.17, 15.275], [9.763, 0.051, 20.907], [4.214, -0.052, 16.293], [5.554, 1.624, 18.242], [3.713, -0.02, 13.782], [4.513, 0.051, 20.908], [5.881, 0.055, 22.381], [0.678, 5.305, 20.426], [8.65, 1.802, 20.618], [5.881, 7.054, 22.384], [0.224, 8.869, 18.128], [0.678, 8.804, 20.424], [4.622, 2.365, 16.667], [1.817, 10.011, 17.787], [7.178, 5.299, 22.01], [5.928, 8.804, 20.426], [4.733, 7.687, 18.607], [7.153, 3.0, 18.199], [8.323, 3.549, 22.433], [3.544, 4.013, 16.913], [7.673, 5.066, 16.603], [5.119, 2.478, 14.327], [9.655, 5.937, 12.953], [1.542, 1.736, 18.351], [2.444, 2.655, 13.558], [2.403, 4.28, 11.656], [4.326, 4.312, 13.321], [9.341, 1.564, 16.325], [0.509, 7.454, 12.849], [7.991, 3.549, 14.463], [1.605, 6.982, 15.077], [4.831, 6.493, 15.587], [8.963, 8.229, 11.532], [9.24, 3.413, 10.402], [10.511, 3.384, 15.519], [8.395, 10.014, 15.804]]}, "run_times": ["melt and quench of 2 cells with the learned potential PET-MAD, 64 runs (160 atoms): 1,933 to 5,438 s each on 4 vCPUs (AMD EPYC, Intel Xeon).", "r²SCAN relaxation, 127 runs (160 atoms): 93 to 488 s each on 16 vCPUs (AMD EPYC, Intel Xeon).", "HSE06 single point, 4 runs (160 atoms): 426 to 916 s each on 16 vCPUs (AMD EPYC, Intel Xeon)."]}